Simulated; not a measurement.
{"formula": "La2S3", "space_group": "Pnma", "property": "relaxed structure and ground state", "method": {"name": "SCAN", "program": "VASP 6.6.1", "in_general": "The crystal is relaxed with density functional theory in VASP, a plane-wave PAW code, using SCAN, a meta-GGA functional, with spin. DFT starts from a learned potential's guess (PET-MAD or PET-OMat) where that lies near the starting structure, and from the starting structure too where the guess goes far. A few collinear magnetic orders are tried wherever a moment survives, and the relaxation keeps the starting symmetry unless such an order lowers it. All this is at 0 K, for perfectly ordered crystals, without zero-point energy, spin–orbit coupling, a Hubbard U or long-range dispersion forces. VASP gives the energies, forces and stresses, and our own optimiser moves the atoms and the cell, with the stress corrected for the finite cutoff."}, "structure": {"cell": {"a": 7.612, "b": 4.154, "c": 15.909}, "sites": [["La", "4c", 0.1474, 0.25, 0.2045], ["La", "4c", 0.2641, 0.25, 0.9557], ["S", "4c", 0.0118, 0.25, 0.3907], ["S", "4c", 0.1453, 0.25, 0.7803], ["S", "4c", 0.3711, 0.25, 0.567]], "relaxed_in": "SCAN", "starting_structure": "a measured one from the Crystallography Open Database", "before_relaxation": {"space_group": "Pnma", "cell": {"a": 7.66, "b": 4.22, "c": 15.95}, "sites": [["La", "4c", 0.146, 0.25, 0.204], ["La", "4c", 0.265, 0.25, 0.955], ["S", "4c", 0.009, 0.25, 0.391], ["S", "4c", 0.144, 0.25, 0.779], ["S", "4c", 0.371, 0.25, 0.566]]}}, "values": {"volume_Å3_per_atom": 25.15, "density_g_per_cm3": 4.94, "formation_energy_eV_per_atom": -2.526, "band_gap_eV": 1.36, "least_direct_gap_eV": 1.36, "magnetic_order": "none"}, "measured": ["Measured at an unlisted temperature: a = 7.660 Å, b = 4.220 Å and c = 15.950 Å (Materials Research Bulletin 4, 227, 1969; COD 1527122). The relaxed volume is 2.4% smaller. In the measured cell, the relaxed fractional coordinates put every atom within 0.03 Å of its measured place."], "notes_on_the_results": {"notes": ["Relaxed La₂S₃: space group Pnma, 20 atoms in the primitive cell, 25.15 Å³ per atom, 4.94 g/cm³", "Neighbours: La1 has 8 S at 2.87 to 3.16 Å. La2 has 7 S at 2.88 to 3.09 Å. S1 has 5 La at 2.88 to 3.16 Å. S2 has 5 La (2 at 2.87, 1 at 2.93 and 2 at 3.06 Å). S3 has 5 La (2 at 2.92, 1 at 3.01 and 2 at 3.02 Å).", "Formation energy: −2.526 eV per atom, from double hcp La (space group P6_3/mmc) and orthorhombic S₈ (space group Fddd).", "Magnetism: no moments survive from a start with parallel spins.", "Band gap (SCAN): 1.36 eV, direct, at Γ."]}, "run_times": {"this_calculation": ["VASP, SCAN single point (20 atoms, 12 k-points, spin-polarised, light settings): 11 min on 4 vCPUs (AMD EPYC).", "VASP, SCAN single point (20 atoms, 40 k-points): 8.4 min on 16 vCPUs (AMD EPYC).", "The learned potential PET-OMat, finite-difference Hessian to precondition DFT's relaxation (20 atoms): 9 s on 4 vCPUs (AMD EPYC).", "VASP, SCAN relaxation (20 atoms, 12 k-points, 4 steps): 8.6 min on 16 vCPUs (AMD EPYC).", "VASP, SCAN single point with band energies (20 atoms, 16 k-points, bands at 48 k-points): 18 min on 16 vCPUs (AMD EPYC).", "Together these used 10 vCPU-hours."]}}